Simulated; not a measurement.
{"material": "amorphous SiO₂/largely crystalline HfO₂ with an oxide layer of 50% Pr and 50% Ti, at 3.6×10¹⁴ cations/cm²", "family": "thinner and thicker dipole layers between amorphous silica and largely crystalline hafnia", "design": {"dopant": "Pr", "codopant": "Ti", "share": 50, "cations": 4}, "added_cations_1e14_per_cm2": {"Pr": 1.81, "Ti": 1.81}, "method": "Learned potentials made this structure. NEP89 quenched the two films, and PET-MAD relaxed them, and then, with every mass set to 25 u, melted the middle of the stack at 5000 K, held it at 3200 K for 4.5 ps, cooled it to 1400 K in 9 ps and then to 100 K, and relaxed it. r²SCAN in our DFT code at 500 eV (PAW, Γ point, dipole correction) then relaxed it for up to 12 steps, towards 0.12 eV/Å. Atoms tagged 0 stayed where the potentials put them, and those tagged 2 moved as one body. The undoped stacks' and crystalline oxides' values were calculated beforehand in our DFT code, with the same PAW files. A threshold shift is the vacuum step of a blank, which is the same stack with a layer of HfO₂, less this stack's. The learned potential is poor for open 4f shells, so it melted La in place of Pr, and only the DFT relaxation tells the two apart. There Pr is trivalent, with its 4f electrons held in the core, so their levels are left out of the gap. The blank's layer has as many cations as this one. What HSE06 adds to the blank is taken from a blank with eight. No cell was tested for whether bonds still join the silica to the hafnia.", "check_against_measurements": "At this dose the method failed its check. With La, Al and Y, mean shifts from the blank were 0.165 V off, where predicting no shift gives 0.166, though the three came out in the measured order. From the stack with no layer, which wasn't the check's zero, they were 0.05 V off. The measured values were interpolated or scaled from other doses, and the other elements and quantities are unchecked at this one. No measured shift was compared for Pr. Measured with Ti alone, in other stacks: about +0.25 V for 1 nm of its oxide (Maeng et al., Applied Physics Letters 96, 082905, 2010).", "limits": "There is no silicon channel, gate metal or fixed charge, and the layer was put at the interface by hand. The potentials have no explicit long-range electrostatics. PET-MAD's energies favour large dipoles more than r²SCAN's do, so it probably exaggerates differences between layers. The slab's free faces can set its gap. The melt's height is fixed by an assumed volume for each oxide, which the added thickness mostly repeats.", "note": "This is one small glass. Its step scatters from glass to glass by 0.6 to 1.2 V, depending on the layer, so only the mean of many is a prediction. A state's shares are as our DFT code divides it among the atoms, and another division would give other shares.", "caution": "Some of these results are doubtful; see the notes after them.", "zero_of_the_shifts": "The blank only adds HfO₂ to HfO₂, which should shift nothing, yet its vacuum step lies 0.21 ± 0.05 V from that of the stack with no layer, for an unknown cause. So the zero of these shifts is unsure by about that much, and those from the blank were mostly more negative than the measured ones.", "threshold_shift_of_all_cells_V": {"mean": -0.266, "standard_error": 0.067, "cells": 128, "mean_from_the_stack_with_no_layer": -0.053}, "r2SCAN": {"vacuum_step_hafnia_less_silica_eV": -1.166, "slab_gap_eV": 3.816, "highest_filled_state_shares": {"Si": 0.0, "O": 0.95, "Hf": 0.05, "Ti": 0.0, "Pr": 0.0}, "lowest_empty_state_shares": {"Si": 0.01, "O": 0.23, "Hf": 0.09, "Ti": 0.67, "Pr": 0.0}, "threshold_shift_V": -0.181, "largest_force_left_eV_per_angstrom": 0.059, "dopants": {"Pr": {"effective_coordination_number": 6.32, "oxygen_bond_angstrom": 2.486, "share_of_its_oxygens_on_Si": 0.46, "share_of_its_oxygens_on_Hf": 0.77}, "Ti": {"effective_coordination_number": 3.89, "oxygen_bond_angstrom": 1.82, "share_of_its_oxygens_on_Si": 0.5, "share_of_its_oxygens_on_Hf": 0.5}}, "Si_O_Si_bridges": 41, "oxygens_on_one_Si": 14, "O_O_bonds": 0}, "structure_from_the_learned_potentials": {"cell_angstrom": [10.5, 10.5, 28.0], "elements": "Si O Si O O Si Si O Si O O O O Si O Si O O O O Si O Si O O Si Si Si O O O O Si O O Si O O O Si O O O Si O Si O O O O O O O Si Si O O O O O O O Si Si Si O Si O O Si O O Hf Hf Hf Hf Hf O O O Hf Hf O Hf Hf O O O O O O Hf O O O O O O Hf Hf O Hf O O O O O O Hf O O O Hf O Hf O Hf Hf O O O O O Hf O Hf O O O O O Hf Hf O Hf Hf O O O O O O O O Ti Pr O Pr O O O O O Ti O", "tags": "11110010100100000000010111100001010100101010001010110011000111111111001122212222211122112112121211111212111212122212112122121212122112212111212211111111111", "positions_angstrom": [[7.896, 5.179, 8.806], [6.318, 4.406, 12.091], [2.566, 2.187, 10.499], [2.691, 7.929, 14.24], [0.617, 8.298, 5.818], [5.634, 7.336, 8.499], [7.907, 4.439, 11.834], [6.863, 6.361, 8.949], [8.052, 9.547, 11.548], [8.092, 10.269, 7.895], [0.619, 5.64, 5.954], [4.978, 7.941, 9.854], [3.835, 1.949, 5.328], [0.667, 4.243, 6.784], [4.625, 6.351, 7.673], [8.202, 0.136, 6.3], [4.425, 3.103, 7.57], [7.179, 9.641, 5.488], [0.771, 4.534, 8.383], [8.822, 2.155, 8.529], [4.677, 1.736, 8.408], [8.154, 4.396, 10.202], [8.435, 2.931, 7.162], [0.497, 9.58, 10.565], [6.761, 4.204, 14.814], [0.199, 9.413, 12.144], [2.885, 9.299, 13.372], [1.352, 7.004, 6.414], [7.817, 1.752, 6.177], [5.42, 7.312, 5.327], [9.778, 3.491, 6.462], [8.582, 8.137, 10.863], [3.579, 0.453, 5.971], [5.811, 6.732, 13.708], [2.006, 3.444, 6.352], [3.525, 8.266, 10.505], [9.753, 10.49, 5.82], [1.272, 7.04, 8.048], [2.672, 6.904, 10.633], [5.799, 8.831, 5.893], [2.573, 1.682, 12.014], [2.869, 7.014, 5.866], [3.668, 8.962, 11.999], [7.788, 0.97, 8.943], [6.238, 1.427, 8.732], [0.658, 9.84, 6.316], [8.615, 5.878, 12.236], [2.009, 0.063, 5.761], [9.209, 6.002, 8.27], [0.725, 9.852, 7.925], [8.644, 3.256, 12.681], [0.619, 2.327, 14.066], [3.978, 0.544, 7.549], [3.627, 3.347, 6.174], [9.54, 6.962, 11.511], [1.56, 1.266, 9.582], [5.976, 8.555, 7.486], [4.214, 4.76, 5.575], [7.401, 4.099, 7.685], [0.03, 7.817, 12.494], [6.905, 9.136, 12.65], [4.027, 1.937, 9.86], [6.544, 8.137, 14.003], [0.232, 6.015, 8.805], [8.311, 0.897, 16.794], [3.396, 5.406, 12.757], [1.418, 10.159, 9.36], [5.273, 3.825, 16.943], [4.566, 9.791, 5.41], [4.319, 6.324, 6.07], [2.219, 3.777, 10.564], [0.097, 6.246, 10.418], [6.97, 4.457, 21.142], [9.558, 2.704, 22.24], [4.307, 9.706, 22.233], [3.181, 4.181, 17.154], [9.56, 9.704, 22.238], [8.411, 0.958, 22.666], [5.561, 6.205, 20.657], [2.839, 6.206, 20.852], [1.724, 4.457, 21.144], [5.561, 6.351, 18.55], [1.543, 4.666, 18.431], [2.816, 1.05, 17.492], [9.557, 6.203, 22.239], [5.601, 4.46, 22.616], [7.051, 7.959, 18.848], [1.495, 7.906, 18.896], [0.351, 7.959, 22.606], [4.594, 8.246, 18.426], [1.632, 0.828, 19.053], [1.724, 7.958, 21.136], [9.622, 0.627, 17.654], [8.409, 4.457, 22.668], [3.444, 0.056, 14.282], [0.35, 4.452, 22.614], [1.273, 6.463, 16.258], [0.905, 5.313, 12.863], [1.982, 6.037, 14.334], [2.582, 1.9, 13.948], [4.679, 0.297, 17.211], [6.973, 7.952, 21.138], [7.377, 2.269, 17.133], [2.837, 2.709, 20.856], [9.791, 8.251, 17.679], [6.626, 0.97, 19.125], [3.727, 2.611, 18.467], [0.312, 2.699, 20.658], [5.744, 2.711, 18.549], [8.091, 6.203, 20.846], [8.409, 1.126, 15.152], [5.558, 2.715, 20.657], [6.974, 0.957, 21.138], [2.836, 9.708, 20.845], [0.4, 9.749, 18.468], [5.6, 0.958, 22.605], [8.08, 7.679, 16.871], [5.94, 9.712, 18.492], [8.411, 7.95, 22.666], [3.792, 5.953, 17.865], [8.086, 2.709, 20.851], [3.16, 7.961, 22.663], [9.298, 10.153, 12.443], [4.307, 2.708, 22.242], [3.363, 4.986, 15.262], [1.721, 0.957, 21.138], [2.505, 2.393, 16.098], [3.16, 0.955, 22.664], [7.784, 0.211, 10.425], [0.309, 9.708, 20.652], [5.601, 7.957, 22.609], [5.237, 4.77, 13.697], [7.517, 4.38, 16.56], [3.16, 4.46, 22.673], [4.309, 6.208, 22.242], [0.406, 6.274, 18.099], [5.56, 9.703, 20.65], [9.232, 3.752, 15.625], [6.676, 4.497, 18.971], [7.905, 7.926, 14.917], [0.316, 6.202, 20.659], [7.361, 10.004, 16.963], [0.351, 0.952, 22.612], [8.083, 9.704, 20.856], [9.378, 2.626, 14.277], [3.146, 8.03, 16.719], [2.823, 9.363, 9.528], [5.759, 0.844, 14.924], [4.43, 2.694, 13.989], [5.554, 9.106, 14.864], [9.005, 5.847, 17.341], [1.392, 9.914, 13.09], [1.776, 9.873, 16.942], [2.118, 5.346, 11.472], [6.543, 6.294, 16.814]]}, "structure_after_r2SCAN": {"cell_angstrom": [10.5, 10.5, 28.0], "elements": "Si O Si O O Si Si O Si O O O O Si O Si O O O O Si O Si O O Si Si Si O O O O Si O O Si O O O Si O O O Si O Si O O O O O O O Si Si O O O O O O O Si Si Si O Si O O Si O O Hf Hf Hf Hf Hf O O O Hf Hf O Hf Hf O O O O O O Hf O O O O O O Hf Hf O Hf O O O O O O Hf O O O Hf O Hf O Hf Hf O O O O O Hf O Hf O O O O O Hf Hf O Hf Hf O O O O O O O O Ti Pr O Pr O O O O O Ti O", "tags": "11110010100100000000010111100001010100101010001010110011000111111111001122212222211122112112121211111212111212122212112122121212122112212111212211111111111", "positions_angstrom": [[7.94, 5.23, 8.732], [6.565, 4.42, 11.966], [2.615, 2.252, 10.46], [3.049, 8.111, 14.075], [0.617, 8.298, 5.818], [5.634, 7.336, 8.499], [8.15, 4.512, 11.718], [6.863, 6.361, 8.949], [8.155, 9.7, 11.599], [8.092, 10.269, 7.895], [0.619, 5.64, 5.954], [5.024, 7.975, 9.842], [3.835, 1.949, 5.328], [0.667, 4.243, 6.784], [4.625, 6.351, 7.673], [8.202, 0.136, 6.3], [4.425, 3.103, 7.57], [7.179, 9.641, 5.488], [0.771, 4.534, 8.383], [8.822, 2.155, 8.529], [4.677, 1.736, 8.408], [8.373, 4.498, 10.098], [8.435, 2.931, 7.162], [0.583, 9.642, 10.558], [7.3, 4.52, 14.595], [0.328, 9.51, 12.144], [3.088, 9.507, 13.229], [1.352, 7.004, 6.414], [7.817, 1.752, 6.177], [5.42, 7.312, 5.327], [9.778, 3.491, 6.462], [8.578, 8.249, 10.965], [3.579, 0.453, 5.971], [6.101, 6.889, 13.577], [2.006, 3.444, 6.352], [3.583, 8.388, 10.436], [9.753, 10.49, 5.82], [1.272, 7.04, 8.048], [2.705, 7.064, 10.685], [5.799, 8.831, 5.893], [2.741, 1.794, 11.984], [2.869, 7.014, 5.866], [3.82, 9.214, 11.831], [7.788, 0.97, 8.943], [6.238, 1.427, 8.732], [0.658, 9.84, 6.316], [8.773, 5.95, 12.22], [2.009, 0.063, 5.761], [9.225, 6.055, 8.148], [0.725, 9.852, 7.925], [9.011, 3.352, 12.454], [1.076, 2.596, 13.943], [3.978, 0.544, 7.549], [3.627, 3.347, 6.174], [9.626, 7.086, 11.501], [1.604, 1.316, 9.565], [5.976, 8.555, 7.486], [4.214, 4.76, 5.575], [7.401, 4.099, 7.685], [0.129, 7.924, 12.477], [6.99, 9.472, 12.77], [4.075, 1.95, 9.862], [6.794, 8.254, 14.023], [0.218, 6.03, 8.777], [8.827, 1.309, 16.539], [3.716, 5.4, 12.586], [1.458, 10.21, 9.323], [5.807, 4.302, 16.737], [4.566, 9.791, 5.41], [4.319, 6.324, 6.07], [2.288, 3.838, 10.463], [0.089, 6.386, 10.352], [7.6, 4.887, 20.841], [10.187, 3.134, 21.94], [4.937, 10.136, 21.932], [3.719, 4.575, 16.997], [10.189, 10.133, 21.937], [9.04, 1.387, 22.365], [6.191, 6.635, 20.357], [3.469, 6.636, 20.552], [2.353, 4.887, 20.844], [6.126, 6.747, 18.263], [2.167, 5.067, 18.406], [3.399, 1.441, 17.243], [10.186, 6.632, 21.939], [6.231, 4.889, 22.316], [7.659, 8.377, 18.532], [2.101, 8.325, 18.621], [0.98, 8.389, 22.306], [5.184, 8.632, 18.185], [2.204, 1.242, 18.769], [2.353, 8.387, 20.836], [10.141, 1.0, 17.385], [9.039, 4.887, 22.368], [3.777, 0.218, 14.1], [0.98, 4.882, 22.314], [1.892, 6.652, 16.146], [1.214, 5.491, 12.829], [2.417, 6.211, 14.214], [3.036, 2.124, 13.867], [5.247, 0.678, 16.893], [7.602, 8.382, 20.838], [7.972, 2.706, 16.912], [3.466, 3.139, 20.556], [10.409, 8.631, 17.399], [7.212, 1.36, 18.826], [4.322, 2.983, 18.213], [0.942, 3.129, 20.358], [6.341, 3.124, 18.274], [8.721, 6.633, 20.546], [8.889, 1.508, 14.903], [6.188, 3.145, 20.356], [7.604, 1.387, 20.838], [3.466, 10.137, 20.544], [0.972, 10.164, 18.174], [6.229, 1.388, 22.305], [8.679, 8.03, 16.658], [6.497, 10.111, 18.188], [9.04, 8.379, 22.365], [4.347, 6.372, 17.594], [8.716, 3.138, 20.551], [3.79, 8.39, 22.363], [9.44, 10.282, 12.44], [4.937, 3.138, 21.942], [3.898, 5.213, 15.051], [2.351, 1.386, 20.838], [2.94, 2.799, 15.93], [3.79, 1.385, 22.364], [7.837, 0.307, 10.452], [0.939, 10.138, 20.352], [6.231, 8.387, 22.309], [5.631, 4.879, 13.64], [8.116, 4.772, 16.32], [3.789, 4.89, 22.373], [4.938, 6.637, 21.942], [0.994, 6.656, 17.989], [6.189, 10.132, 20.349], [9.807, 4.172, 15.375], [7.302, 4.906, 18.688], [8.287, 8.187, 14.7], [0.946, 6.632, 20.359], [7.873, 10.422, 16.625], [0.98, 1.382, 22.312], [8.713, 10.134, 20.556], [9.855, 2.975, 14.069], [3.696, 8.41, 16.464], [2.865, 9.409, 9.408], [6.285, 0.843, 14.617], [4.946, 2.774, 13.909], [5.807, 9.084, 15.037], [9.61, 6.237, 17.146], [1.549, 10.01, 13.059], [2.339, 10.282, 16.673], [2.359, 5.4, 11.414], [7.148, 6.654, 16.57]]}, "notes_on_the_results": {"known_limit": "Where our DFT code holds a lanthanide's 4f shell in the core, it uses pslibrary's PAW files with an added f projector. That projector was set by agreement with VASP, so a repeat in VASP isn't wholly independent. "}, "run_times": ["melt and quench of 2 cells with the learned potential PET-MAD, 64 runs (155 atoms): 2,982 to 7,378 s each on 4 vCPUs (AMD EPYC, Intel Xeon).", "r²SCAN relaxation in our DFT code, 128 runs (155 atoms): 131 to 1,157 s each on 16 vCPUs (AMD EPYC, Intel Xeon).", "HSE06 single point in our DFT code, 4 runs (155 atoms): 582 to 663 s each on 16 vCPUs (AMD EPYC)."]}